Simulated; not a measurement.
{"property": "core-level binding energies and their shifts (XPS)", "surface": "Ru(0001), with a full layer of H in fcc hollows", "species": "Br (bromine atom), adsorbed whole. It is bonded to 3 Ru of the surface, in a hollow with no atom of the next layer beneath it. Within the slab 3 Ru–H bonds opened and 1 Ru–H bond formed.", "structure_from": "r²SCAN+rVV10 in our DFT code relaxed it, after a search with a learned potential. It's the lowest structure found in which the adsorbate stays whole, and its reactions, which may lead lower, weren't searched for. In that functional it lies at -2.43 eV from the clean slab and the free adsorbate.", "series": ["Core levels after adsorption of single atoms on Ru(0001), with a full layer of H in fcc hollows, changing the element", "Core levels after adsorption of Br on Ru(0001), changing how the surface is ended"], "slab": "The slab was cut from the bulk crystal, with 4 atomic layers. The lowest 2 are held at the bulk's places. Here its cell has 64 Ru, 16 H and Br in all, on 1.01 nm², which makes 0.99 of the added species per nm².", "definition": "A binding energy is the energy that takes one electron out of that atom's core shell, with the other electrons relaxed and the nuclei held, as in the main line of an X-ray photoelectron spectrum (XPS). It counts from the Fermi level. For a shift from a gas, the clean face's work function is added. A shift is this line less the other, so that a positive one is a higher binding energy. Its initial-state part is the change in the depth of the shell's Kohn–Sham level without a hole, and its final-state part is the rest, which is negative where the hole is better screened. Satellites, multiplets and vibrations are left out.", "method": "Plane-wave PAW DFT in VASP 6.6.1, in r²SCAN, RPBE and PBEsol, all on that one structure, with a cutoff of 450 eV, real-space projectors, Gaussian smearing of 0.15 eV, a shifted 3×3 mesh, and the Coulomb kernel cut off across the vacuum. The PAW files are Ru, H and Br_GW. Each energy is the difference of two self-consistent total energies, with and without the hole (ΔSCF). The hole is spherical and has no spin, and the rest of the core is frozen. The runs have no spin. The electron goes to the Fermi level. Our own classical correction, for a charge and its mirror image with the calculated dipole, takes out the repulsion of the hole's periodic images. Charges are Bader's, from critic2, and count the hole's own. They're only a rough guide to a shift, since a hole makes its atom's basin swell, and the border between two atoms of one element moves easily. So a species' gain of Bader electrons overstates what the hole draws from the slab, most of all where its atom is bonded to the surface. A bond here is a distance within about 0.4 Å of the sum of two covalent radii.", "scale": "The calculation gives only differences, so each functional is made to match one measured line of each element, which no shift depends on: Br 3d5/2 at 77.36 eV in HBr gas (as given by Beach, 1985); Ru 3d5/2 at 280 eV from the Fermi level in ruthenium (as given by the X-Ray Data Booklet).", "known_errors": "Our lab check was on faces of metals, clean and with atoms or small molecules. r²SCAN missed 19 measured shifts of the substrate's own top atoms by 0.07 eV on average, or 20% of their mean size (RPBE by 0.06 eV and PBEsol by 0.06 eV), and by 0.1 at most, and had the right sign in 15 of the 15 of 0.2 eV or more. It missed 34 binding energies by 0.20 eV on average, or 0.05% (RPBE by 0.26 eV and PBEsol by 0.27 eV), and by 0.7 at most. In a change of those from one species or surface to another it missed by 0.29 eV, or 23% of the changes' mean size. That met our own marks. On the molecules by which we chose the PAW files, r²SCAN's shifts differed on average from those of all-electron PySCF, whose whole core relaxes, by 0.08 eV for Br (3%; 4 molecules; 0.01 eV in the final-state part alone) and 0.34 eV for Ru (5%; 3 molecules; 0.07 eV in the final-state part alone). In tests on Al, Cu or Ru, a line moved by 0.02 eV on average and 0.07 at most with the holes twice as far apart, at the same coverage (6 holes, in PBEsol); by 0.01 eV on average and 0.02 at most with a finer k-mesh (6 holes, in PBEsol); by 0.04 eV on average and 0.14 at most with a cutoff of 600 eV and exact projectors (6 holes, in r²SCAN). At the top of a tall species the holes' distance moved one by 0.11 eV. No thicker slab of a metal was tested. No shift of a surface species from a free molecule was checked against measurements, and such a one also has the error of the face's vacuum level. The lines are for this coverage, and include the field of the species in the other cells. In three PBEsol tests outside metals, a quarter of the coverage moved a line by 0.14 to 0.37 eV, or 14 to 27% of the species' change to the vacuum level. A line also depends on its structure: bonds 0.02 Å shorter moved one molecule's Hf 4f by 0.22 eV.", "substrate": {"about": "Its own lines are of a hole in a supercell of 96 atoms of the bulk crystal, at the slab's calculated lattice. The scales' crystals have lattices of their own, so even a pure metal's line can differ a little from the one that sets its scale.", "binding_energy_eV": {"Ru 3d5/2": {"r²SCAN": 279.99, "RPBE": 280.0, "PBEsol": 279.99}}, "clean_face's_work_function_eV": {"r²SCAN": 5.0, "RPBE": 4.84, "PBEsol": 5.03}, "work_function_with_the_species_in_r²SCAN_eV": 4.87}, "lines": [{"line": "Br 3d5/2", "atom": "Br1", "which_is": "Br, bonded to 3 Ru of the surface", "atoms_like_it_with_itself": 1, "bond_lengths_ang": {"surface Ru": [2.62, 2.62, 2.62]}, "height_over_the_clean_face's_outermost_heavy_atom_ang": 2.1, "binding_energy_eV": {"r²SCAN": 68.94, "RPBE": 69.05, "PBEsol": 69.09}, "shifts": [{"from": "free HBr's Br bonded to H", "eV": {"r²SCAN": -3.41, "RPBE": -3.47, "PBEsol": -3.24}, "initial-state_part_in_r²SCAN_eV": 0.78, "final-state_part_in_r²SCAN_eV": -4.19}], "in_r²SCAN": {"bader_charge_without_and_with_the_hole_e": [-0.31, 0.06], "species'_gain_of_bader_electrons_with_the_hole": 0.63, "correction_for_the_hole's_images_already_included_eV": -0.01}}, {"line": "Ru 3d5/2", "atom": "Ru2", "which_is": "surface Ru bonded to 2 H and 9 Ru, and to Br of the species", "atoms_like_it_with_itself": 3, "bond_lengths_ang": {"H": [1.9, 1.9], "Ru": "2.61 to 2.75", "species Br": [2.62]}, "height_over_the_clean_face's_outermost_heavy_atom_ang": 0.0, "binding_energy_eV": {"r²SCAN": 279.84, "RPBE": 279.85, "PBEsol": 279.85}, "shifts": [{"from": "the substrate's own line", "eV": {"r²SCAN": -0.15, "RPBE": -0.14, "PBEsol": -0.15}, "initial-state_part_in_r²SCAN_eV": -0.09, "final-state_part_in_r²SCAN_eV": -0.06}], "in_r²SCAN": {"bader_charge_without_and_with_the_hole_e": [0.19, -0.12], "correction_for_the_hole's_images_already_included_eV": 0.0}}, {"line": "Ru 3d5/2", "atom": "Ru3", "which_is": "surface Ru bonded to 4 H and 9 Ru", "atoms_like_it_with_itself": 1, "bond_lengths_ang": {"H": [1.59, 1.79, 1.8, 1.8], "Ru": "2.71 to 2.74"}, "height_over_the_clean_face's_outermost_heavy_atom_ang": 0.1, "binding_energy_eV": {"r²SCAN": 279.95, "RPBE": 279.97, "PBEsol": 279.9}, "shifts": [{"from": "the substrate's own line", "eV": {"r²SCAN": -0.04, "RPBE": -0.03, "PBEsol": -0.09}, "initial-state_part_in_r²SCAN_eV": -0.17, "final-state_part_in_r²SCAN_eV": 0.13}], "in_r²SCAN": {"bader_charge_without_and_with_the_hole_e": [0.19, -0.17], "correction_for_the_hole's_images_already_included_eV": 0.0}}], "agreement_of_the_functionals": {"shifts_whose_sign_they_agree_on": 2, "shifts_whose_sign_they_disagree_on": 0, "other_shifts_within_0.1_eV_of_zero_in_one_or_more": 1, "their_mean_span": "0.10 eV, or 8% of the shifts' mean size"}, "clean_face's_top_atoms'_binding_energies_in_r²SCAN_eV": ["Ru bonded to 3 H and 9 Ru, 0.0 Å deep: 279.77", "Ru bonded to 12 Ru, 2.1 Å deep: 280.10"], "structure": {"about": "In Å, with z along the outward normal. The atoms with lines are numbered, and the rest of the species and the slab's nearest atoms follow.", "cell_ang": [[10.788, 0.0, 0.0], [-5.394, 9.343, 0.0], [0.0, 0.0, 19.0]], "atoms": ["Br1 0.00 0.00 0.00", "Ru2 0.01 -1.54 -2.12", "Ru3 -2.71 -1.57 -2.02", "H -2.68 -1.54 -0.42", "H -1.38 -2.38 -1.14", "H -4.06 -2.34 -1.12", "H -2.75 0.01 -1.15", "H 1.39 -2.38 -1.12", "Ru 1.35 -0.78 -4.23", "Ru -0.01 -3.10 -4.21", "Ru 1.33 0.78 -2.12", "Ru -1.32 0.79 -2.12", "Ru -1.35 -0.78 -4.23", "Ru 2.72 -1.56 -2.14", "Ru -4.05 -0.77 -4.24", "Ru -2.70 -3.12 -4.24", "Ru -5.42 -1.55 -2.14", "Ru -4.05 -3.92 -2.14", "Ru 1.36 -3.90 -2.13", "Ru -4.08 0.80 -2.13", "Ru -1.35 -3.93 -2.13", "H -1.37 2.40 -1.12", "H 2.76 0.00 -1.13", "H 1.37 2.39 -1.12", "H -5.39 0.00 -1.07", "H -2.70 -4.67 -1.07", "H 0.01 -4.66 -1.09"]}, "run_times": ["the ground state of a slab in VASP, in PBEsol and then RPBE and then r²SCAN (81 atoms): 1,627 s on 16 vCPUs (AMD EPYC).", "a core hole of a slab in VASP, in PBEsol and then RPBE and then r²SCAN, 3 runs (81 atoms): 1,316 to 1,369 s each on 16 vCPUs (AMD EPYC, Intel Xeon)."]}